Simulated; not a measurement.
{"formula": "Tl4SeI2", "space_group": "Pbam", "property": "orbital make-up of the electronic states", "method": {"name": "r²SCAN+rVV10, with Löwdin's projections of the states", "program": "our DFT code", "known_error": "In our tests on 61 crystals, our DFT code and VASP agreed within 0.05 eV on a centre and 1 point on a share nine times in ten, but another choice of orbitals often changes a share by 10 to 60% of itself, and typically moves a centre by 0.1 eV, or by 0.3 for an early metal's d and 0.7 for a metal's p."}, "notes": ["Our DFT code projects the states on free atoms' orbitals, made orthogonal by Löwdin's method, and our own script averages over energy, so counts and shares are approximate.", "A shell's centre is the mean energy of the middle 80% of its filled states, over all its element's atoms, and its marks are the means around their 10% and 90% points. Its count includes its share of the bonds, so a formally empty shell has one too.", "Energies are from the valence-band top, and states are counted down to −17 eV. A shell may have gaps between its marks, so its centre is a mean and needn't be a level. Weight in a distant band can pull a mark far out, and the centre too.", "The shares of the highest filled and the lowest empty state are means over any states that are degenerate with them. Those within 0.3 eV can differ, since a flatter band nearby can outweigh that state.", "The rest of the states lies in shells that aren't named, such as most elements' outer s, or in no orbital, as between the atoms.", "These states are calculated without spin–orbit coupling, which would split I 5p, Se 4p and Tl 6p.", "The remaining notes are on the crystal's structure and ground state.", "Without spin–orbit coupling, a narrow gap in r²SCAN+rVV10 of a compound of Sb, Te, Hg or Tl can be too wide as well as too narrow.", "With spin–orbit coupling a gap in r²SCAN+rVV10 is usually too narrow, so it needn't be nearer the real one than the gap without."], "structure": {"cell": {"a": 9.407, "b": 12.467, "c": 4.521}, "sites": [["Tl", "4g", 0.1361, 0.2207, 0], ["Tl", "4h", 0.2047, 0.9299, 0.5], ["Se", "2a", 0, 0, 0], ["I", "4h", 0.0955, 0.6588, 0.5]], "relaxed_in": "r²SCAN+rVV10", "starting_structure": "a calculated one from the Alexandria database"}, "values": {"filled_shells": {"Tl 6s": {"electrons_per_atom": 1.9, "centre_eV": -4.66, "lower_mark_eV": -6.0, "upper_mark_eV": -0.9}, "Tl 6p": {"electrons_per_atom": 1.0, "centre_eV": null, "lower_mark_eV": null, "upper_mark_eV": -0.8}, "Se 4p": {"electrons_per_atom": 4.5, "centre_eV": -1.77, "lower_mark_eV": -5.2, "upper_mark_eV": -0.5}, "I 5p": {"electrons_per_atom": 5.2, "centre_eV": -2.12, "lower_mark_eV": -4.0, "upper_mark_eV": -1.0}}, "shares_within_0.3_eV_of_the_valence_band_top_percent": {"Se 4p": 49, "Tl 6s": 23, "I 5p": 15, "Tl 6p": 12, "the rest": 1}, "shares_within_0.3_eV_of_the_conduction_band_bottom_percent": {"Tl 6p": 80, "Se 4p": 3, "Tl 6s": 2, "the rest": 15}, "shares_of_the_highest_filled_state_percent": {"Se 4p": 49, "Tl 6s": 22, "I 5p": 19, "Tl 6p": 9, "the rest": 1}, "shares_of_the_lowest_empty_state_percent": {"Tl 6p": 83, "the rest": 16}}, "ground_state": {"method": "r²SCAN+rVV10", "program": "our DFT code", "energy_above_hull_meV_per_atom": 58, "magnetic_order": "none"}, "notes_on_the_results": {"notes": ["Part of Tl 6p lies far down, among the s bands, which pull its lower mark down to −12.3 eV, and can pull its centre too, which comes out at −3.70 eV, so neither is given as a value."]}, "run_times": {"this_property": ["Our DFT code, r²SCAN+rVV10 single point with density of states (14 atoms, 54 k-points, 360-point k-mesh for the density of states): 69 s on 16 vCPUs (Intel Xeon)."]}}